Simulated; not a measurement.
{"formula": "YP5", "space_group": "P2_1/m", "property": "point defect", "of": {"defect": "Y vacancy"}, "method": {"name": "r²SCAN supercell at one k-point, searched from several starting structures in PBEsol, corrected for its size, and set against HSE06's band edges", "program": "VASP 6.6.1, with our DFT code for the band edges and the permittivity, and pydefect 0.10.1 for the correction", "known_error": "This sort of defect wasn't checked systematically, but donors' levels deeper than 0.1 eV were 0.4 eV from measured ones on average, and anion vacancies' 0.6 eV; formation energies were 0.5 eV off for Schottky and Frenkel pairs, nearly all in halides, and a like calculation of neutral oxygen vacancies was 0.8 eV off."}, "notes": ["Charges from +3 to −3 were calculated, in a supercell of 48 atoms whose images lie 10.2 Å apart. There, at one mean-value k-point, away from Γ, VASP relaxed 24 defect structures with PBEsol, and then, with r²SCAN, the best at each charge that the defect held. A relaxation stops, often at its first step in the second functional, once it is predicted to gain under 4 meV more in the first or 8 meV in the second, and that gain is counted. One that runs out of steps may have up to 50 meV left. The size correction (after Kumagai and Oba) uses a static permittivity of 12.4 to 14.7 by axis."], "caution": "Some of these results are doubtful; see the notes after them.", "values": {"host_band_gap_eV": 0.71, "stable_charges": [0, -3], "further_charges_may_be_stable": true, "transition_levels": [{"charges": "0/-3", "above_valence_band_eV": 0.56, "below_conduction_band_eV": 0.14}], "formation_energy_with_fermi_level_at_valence_band_top_eV": {"0": 3.59, "-1": 4.19, "-2": 4.73, "-3": 5.27}, "formation_energy_with_fermi_level_in_mid_gap_eV": 3.59, "growth_for_these_energies": {"favours_the_defect": "most", "chemical_potentials_from_elements_at_0_K_eV": {"Y": -3.93}, "in_equilibrium_with": ["elemental P"]}, "opposite_growth": {"chemical_potentials_from_elements_at_0_K_eV": {"Y": -3.7}, "in_equilibrium_with": ["solid YP from the Materials Project"], "adds_to_formation_energy_eV": 0.23}, "unpaired_electrons": {"0": 1, "-3": 0}}, "structure": {"cell": {"a": 4.97, "b": 9.419, "c": 5.367, "beta": 102.24}, "sites": [["Y", "2e", 0.003, 0.25, 0.3475], ["P", "2e", 0.2809, 0.25, 0.8936], ["P", "4f", 0.2881, 0.5287, 0.4035], ["P", "4f", 0.3847, 0.5919, 0.0456]], "relaxed_in": "r²SCAN", "starting_structure": "a calculated one from the Materials Project"}, "ground_state": {"method": "r²SCAN", "program": "our DFT code", "energy_above_hull_meV_per_atom": 0, "magnetic_order": "none"}, "notes_on_the_results": {"notes": ["Aligned by the mean electrostatic potential, HSE06's valence-band top lies 0.30 eV below r²SCAN's, and its conduction-band bottom 0.07 eV above r²SCAN's, whose gap is 0.34 eV with the supercell's settings. Unless it is said below, a deep level stays put while those edges move, so its depth changes by that edge's shift.", "The level (0/−3) takes more than one electron at once, but there the charge −1 lies 0.03 eV higher and −2 lies 0.02 eV higher, so near that a negative U isn't shown.", "At a charge of +1, one P atom nearby moves 1.3 Å towards the site, and then has 3 P at 2.22 to 2.40 Å. At a charge of 0, with one unpaired electron and 35% of the atoms' spin on one P, one P atom nearby moves 1.3 Å towards the site, and then has 3 P at 2.23 to 2.42 Å. At a charge of −3, its 8 nearest P (at first 2.94 to 3.04 Å away) move by up to 0.7 Å outwards and 0.1 Å inwards.", "At a charge of +1 the defect can capture an electron from the conduction-band bottom, which frees 0.45 eV. Its luminescence isn't settled, since its level (+1/0) turns on whether one of its orbitals moves with a band edge, which is in doubt, so these numbers are only for information. The atoms then move, by 2.5 amu^½ Å in mass-weighted distance, and give 0.12 eV to phonons, so the emission peaks at 0.34 eV. By the forces that set off that motion, the phonons' mean energy is 24 meV, and so the Huang–Rhys factor is 4.9. That makes the band 0.12 eV wide at half its height in the cold, and 0.19 eV at 300 K. The two states' parabolas cross 0.25 eV up, which is the classical barrier to capture without light. Any error in HSE06's gap passes into these energies.", "That near the conduction-band bottom, and at so high a charge, (0/−3) may not lie in the gap at all, given the error of the correction for the cell's size.", "The energy at a charge of +1 turns on whether one of its orbitals shifts with a band edge from r²SCAN to HSE06, so neither that nor its levels are settled. Two or more of the vacancy's holes can bond the anions around it in many ways, and the search began from few of those. In our tests on cations' vacancies a wider one lowered some states by over 1 eV, and changed the stable charges of 25 of 38, mostly by adding a positive one low in the gap. So at the charges that hold that many holes the energy may be too high, and a stable charge or a level may be missing or wrong. Whether a charge more positive than 0 is stable isn't known, since that turns on an energy that this method can't give.", "These numbers aren't settled, and are only for information. With the Fermi level at the valence-band top, the formation energy came out at 4.05 eV at a charge of +3, 3.50 eV at +2 and 3.34 eV at +1. Counted from the valence-band top, the runs put the level (+1/0) at 0.25 eV.", "The size correction reaches 1.9 eV, so the energy at a charge of −3 is less sure. Only the nearest neighbours are listed, so longer bonds may be left out.", "The remaining notes are on the crystal's structure and ground state.", "In r²SCAN, a gap as narrow as this crystal's is often half the real one, or less."]}, "run_times": {"this_property": ["Our DFT code, r²SCAN single point (12 atoms, 40 k-points): 6 s on 4 vCPUs (AMD EPYC).", "Our DFT code, HSE06 single point with band energies (12 atoms, 72 k-points, bands at 2 k-points): 1.7 min on 16 vCPUs (AMD EPYC).", "Our DFT code, r²SCAN single point with band energies (12 atoms, 90 k-points, bands at 4 k-points): 12 s on 4 vCPUs (AMD EPYC).", "Our DFT code, r²SCAN DFPT Γ-point phonons, permittivity and Born charges with their ground state (12 atoms, 108 k-points, further k-points of its own for the field's response): 1.8 min on 16 vCPUs (AMD EPYC).", "pydefect, finite-size charge corrections, 28 runs: 2 s each on 4 vCPUs, summing to 56 s.", "Its runs, timed or not, include those on the perfect crystal, and any on an element, but not those behind its hull of competing phases."]}}